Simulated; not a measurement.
{"formula": "SrPd2Al5", "space_group": "Immm", "property": "orbital make-up of the electronic states", "method": {"name": "r²SCAN, with Löwdin's projections of the states", "program": "our DFT code", "known_error": "In our tests on 61 crystals, our DFT code and VASP agreed within 0.05 eV on a centre and 1 point on a share nine times in ten, but another choice of orbitals often changes a share by 10 to 60% of itself, and typically moves a centre by 0.1 eV, or by 0.3 for an early metal's d and 0.7 for a metal's p."}, "notes": ["Our DFT code projects the states on free atoms' orbitals, made orthogonal by Löwdin's method, and our own script averages over energy, so counts and shares are approximate.", "A shell's centre is the mean energy of the middle 80% of its filled states, over all its element's atoms, and its marks are the means around their 10% and 90% points. Its count includes its share of the bonds, so a formally empty shell has one too.", "Energies are from the Fermi level, and states are counted down to −12 eV, or −17 for Al 3p. A shell may have gaps between its marks, so its centre is a mean and needn't be a level. Weight in a distant band can pull a mark far out, and the centre too.", "Densities of states are of both spins, and are converged to about 5%, except beside narrow peaks and in dips. Those at the Fermi level are averaged over about 0.1 eV, so beside a steep edge they take in its tail.", "The rest of the states lies in shells that aren't named, such as most elements' outer s, or in no orbital, as between the atoms. Most metals' empty p shells aren't projected on, so their neighbours' counts and shares take in part of that weight.", "The empty d shell of Sr is projected on for the shares, and not for the counts.", "The d shell of Sr is wide enough to take in part of the neighbours' states, so its weight at the Fermi level can be too high."], "values": {"filled_shells": {"Pd 4d": {"electrons_per_atom": 9.3, "centre_eV": -4.2, "lower_mark_eV": -5.5, "upper_mark_eV": -2.5}, "Al 3p": {"electrons_per_atom": 2.2, "centre_eV": -3.19, "lower_mark_eV": -7.2, "upper_mark_eV": -0.5}}, "states_at_the_fermi_level_per_eV_per_atom": 0.29, "mean_states_per_eV_per_atom_in_ranges_from_the_fermi_level": {"−1.5 to 0 eV": 0.44, "−0.3 to 0 eV": 0.37, "0 to 0.3 eV": 0.25, "0 to 1.5 eV": 0.26}, "shares_at_the_fermi_level_percent": {"Al 3p": 59, "Sr 4d": 13, "Pd 4d": 12, "the rest": 16}, "states_at_the_fermi_level_per_eV_per_atom_of_its_element": {"Sr 4d": 0.3, "Pd 4d": 0.14, "Al 3p": 0.27}}, "structure": {"cell": {"a": 4.11, "b": 7.346, "c": 10.009}, "sites": [["Sr", "2a", 0, 0, 0], ["Pd", "4j", 0.5, 0, 0.2612], ["Al", "2d", 0.5, 0, 0.5], ["Al", "8l", 0, 0.1876, 0.346]], "relaxed_in": "r²SCAN", "starting_structure": "a calculated one from the Open Quantum Materials Database"}, "ground_state": {"method": "r²SCAN", "program": "our DFT code", "energy_above_hull_meV_per_atom": 0, "magnetic_order": "none"}, "notes_on_the_results": {"notes": ["Within 1.5 eV of the Fermi level the density of states, per eV and atom and averaged over about 0.1 eV, is highest (0.51) at −0.95 eV. Within 1.5 eV of the Fermi level it is lowest (0.24) at the upper end of that range."]}, "run_times": {"this_property": ["Our DFT code, r²SCAN single point with density of states, 2 runs (8 atoms, 10×10×10 k-mesh, 18×18×18 k-mesh for the density of states): 27 to 35 s each on 16 vCPUs (AMD EPYC).", "Of these, the runs added for the analysis of the shells (methods run: r²SCAN) used 9.3 vCPU-minutes.", "Of these, the runs added for the analysis of the Fermi level (methods run: r²SCAN) used 7.2 vCPU-minutes.", "A calculation may also rest on runs that weren't added for it."]}}